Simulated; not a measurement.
{"material": "amorphous SiO₂/largely crystalline HfO₂ with an oxide layer of Pr, at 10.9×10¹⁴ cations/cm²", "family": "thinner and thicker dipole layers between amorphous silica and largely crystalline hafnia", "design": {"dopant": "Pr", "codopant": null, "share": 50, "cations": 12}, "added_cations_1e14_per_cm2": {"Pr": 10.88}, "method": "Learned potentials made this structure. NEP89 quenched the two films, and PET-MAD relaxed them, and then, with every mass set to 25 u, melted the middle of the stack at 5000 K, held it at 3200 K for 4.5 ps, cooled it to 1400 K in 9 ps and then to 100 K, and relaxed it. r²SCAN in our DFT code at 500 eV (PAW, Γ point, dipole correction) then relaxed it for up to 12 steps, towards 0.12 eV/Å. Atoms tagged 0 stayed where the potentials put them, and those tagged 2 moved as one body. The undoped stacks' and crystalline oxides' values were calculated beforehand in our DFT code, with the same PAW files. A threshold shift is the vacuum step of a blank, which is the same stack with a layer of HfO₂, less this stack's. The learned potential is poor for open 4f shells, so it melted La in place of Pr, and only the DFT relaxation tells the two apart. There Pr is trivalent, with its 4f electrons held in the core, so their levels are left out of the gap. The blank's layer has as many cations as this one. What HSE06 adds to the blank is taken from a blank with eight. No cell was tested for whether bonds still join the silica to the hafnia.", "check_against_measurements": "At this dose the method failed its check. With La, Al and Y, mean shifts from the blank were 0.37 V off, where predicting no shift gives 0.29, though the three came out in the measured order. From the stack with no layer, which wasn't the check's zero, they were 0.20 V off. The measured values were interpolated or scaled from other doses, and the other elements and quantities are unchecked at this one. No measured shift was compared for Pr.", "limits": "There is no silicon channel, gate metal or fixed charge, and the layer was put at the interface by hand. The potentials have no explicit long-range electrostatics. PET-MAD's energies favour large dipoles more than r²SCAN's do, so it probably exaggerates differences between layers. The slab's free faces can set its gap. The melt's height is fixed by an assumed volume for each oxide, which the added thickness mostly repeats.", "note": "This is one small glass. Its step scatters from glass to glass by 0.6 to 1.2 V, depending on the layer, so only the mean of many is a prediction. A state's shares are as our DFT code divides it among the atoms, and another division would give other shares.", "caution": "Some of these results are doubtful; see the notes after them.", "zero_of_the_shifts": "The blank only adds HfO₂ to HfO₂, which should shift nothing, yet its vacuum step lies 0.41 ± 0.05 V from that of the stack with no layer, for an unknown cause. So the zero of these shifts is unsure by about that much, and those from the blank were mostly more negative than the measured ones.", "threshold_shift_of_all_cells_V": {"mean": -0.858, "standard_error": 0.08, "cells": 127, "mean_from_the_stack_with_no_layer": -0.445}, "r2SCAN": {"vacuum_step_hafnia_less_silica_eV": -1.217, "slab_gap_eV": 4.329, "highest_filled_state_shares": {"O": 0.92, "Si": 0.0, "Hf": 0.01, "Pr": 0.07}, "lowest_empty_state_shares": {"O": 0.45, "Si": 0.01, "Hf": 0.35, "Pr": 0.19}, "threshold_shift_V": -0.828, "largest_force_left_eV_per_angstrom": 0.249, "dopants": {"Pr": {"effective_coordination_number": 5.73, "oxygen_bond_angstrom": 2.433, "share_of_its_oxygens_on_Si": 0.5, "share_of_its_oxygens_on_Hf": 0.45}}, "Si_O_Si_bridges": 39, "oxygens_on_one_Si": 18, "O_O_bonds": 0}, "structure_from_the_learned_potentials": {"cell_angstrom": [10.5, 10.5, 31.0], "elements": "O O O O Si O O Si O O O Si O O Si O O Si O O O O O O O O O O Si O Si O Si O O Si O Si O O O O Si O Si O O Si O O Si Si Si O O Si O O O O O Si Si O Si Si O Si Si Si O O O O O O O O O O Hf Hf Hf Hf Hf O Hf O O Hf Hf O O O O O O O O Hf O O O Hf Hf O Hf O O Hf Hf O Hf O O Hf O O O O O O Hf O O Hf Hf Hf O O Hf Hf Hf O Hf O O O O O O O O O O O Pr O O O O Pr O Pr O O Pr O O O O O O O O Pr Pr Pr Pr Pr Pr Pr O Pr", "tags": "010000101011000010001100101101100111011101101010101010001111111000110110212121212221211122121222221122121221111222212111122112112111222211111221111111111111111111111111111111", "positions_angstrom": [[1.927, 1.31, 7.814], [1.247, 0.096, 14.312], [3.949, 4.829, 6.042], [0.362, 1.265, 5.693], [1.901, 1.433, 6.181], [4.692, 8.739, 5.558], [8.66, 6.801, 14.547], [2.369, 4.428, 6.172], [4.463, 3.88, 12.725], [0.579, 6.617, 7.616], [10.135, 8.129, 10.076], [7.426, 5.954, 13.965], [9.398, 4.539, 7.393], [5.057, 4.369, 8.243], [8.849, 8.543, 6.238], [2.846, 0.21, 5.666], [2.224, 7.965, 10.103], [0.757, 1.27, 8.93], [10.086, 7.746, 5.517], [2.122, 8.178, 6.037], [0.595, 8.103, 14.376], [9.097, 2.801, 11.039], [7.41, 8.107, 5.605], [7.438, 3.297, 8.619], [5.562, 2.883, 10.406], [5.612, 6.641, 6.852], [4.751, 7.918, 9.732], [5.696, 6.622, 17.927], [5.364, 5.053, 6.812], [6.612, 2.977, 15.34], [5.214, 2.734, 11.968], [6.166, 9.104, 7.676], [8.04, 3.655, 7.142], [6.642, 2.394, 12.801], [0.08, 4.839, 9.723], [8.698, 8.52, 9.391], [9.86, 1.13, 8.125], [0.974, 8.926, 10.423], [4.374, 1.321, 12.051], [0.933, 2.437, 9.999], [2.357, 2.89, 5.619], [8.311, 10.011, 9.768], [7.592, 6.286, 11.119], [6.804, 4.389, 6.331], [7.601, 2.972, 14.065], [1.598, 4.3, 7.628], [3.878, 9.249, 11.799], [5.981, 8.136, 6.369], [6.247, 10.133, 12.361], [1.528, 5.65, 5.418], [4.959, 10.403, 11.442], [9.491, 1.085, 6.538], [6.186, 3.976, 9.391], [8.904, 10.156, 6.086], [3.611, 9.394, 7.864], [0.962, 7.053, 6.099], [8.889, 2.015, 14.106], [0.674, 3.871, 12.242], [7.619, 7.53, 10.103], [0.984, 10.38, 9.753], [6.715, 5.173, 10.331], [0.47, 9.465, 13.469], [3.619, 7.834, 10.926], [8.875, 8.168, 7.812], [4.966, 9.235, 8.755], [0.256, 5.11, 8.131], [6.779, 6.583, 12.571], [10.49, 3.541, 10.776], [3.306, 9.262, 6.265], [7.088, 1.199, 18.117], [5.178, 10.459, 9.822], [8.444, 2.309, 6.318], [2.442, 6.699, 25.52], [8.369, 5.877, 19.398], [2.438, 1.45, 25.523], [3.806, 2.901, 20.226], [5.94, 9.139, 25.579], [2.325, 0.182, 21.798], [4.187, 1.489, 23.569], [3.838, 5.744, 19.858], [9.44, 5.328, 24.049], [4.19, 2.743, 25.153], [0.691, 7.991, 25.151], [9.554, 3.93, 20.055], [7.689, 7.992, 25.15], [3.122, 8.088, 18.323], [0.691, 6.795, 21.441], [0.017, 9.685, 17.21], [7.689, 1.492, 23.568], [0.69, 2.741, 25.151], [9.538, 7.325, 18.613], [2.44, 9.14, 25.582], [9.466, 3.972, 18.011], [0.691, 4.213, 23.763], [0.686, 1.491, 23.567], [2.44, 3.891, 25.58], [9.438, 6.696, 25.521], [7.687, 6.742, 23.566], [6.461, 2.585, 18.694], [4.111, 6.898, 21.463], [5.938, 6.698, 25.521], [9.44, 3.887, 25.574], [0.938, 4.501, 15.113], [2.442, 0.078, 24.054], [0.642, 4.537, 17.073], [5.94, 1.45, 25.523], [5.94, 5.328, 24.05], [9.468, 0.078, 21.894], [7.377, 7.993, 20.9], [7.634, 6.058, 21.328], [2.883, 9.587, 20.114], [7.689, 9.465, 23.763], [5.94, 0.078, 24.053], [9.44, 9.136, 25.574], [5.94, 3.89, 25.578], [7.687, 9.889, 21.22], [4.188, 6.74, 23.564], [6.117, 0.29, 21.912], [5.776, 5.551, 21.89], [1.247, 0.328, 19.466], [7.729, 3.898, 20.872], [4.19, 4.213, 23.763], [4.189, 7.99, 25.151], [8.088, 8.231, 17.72], [10.206, 8.094, 20.314], [7.69, 2.743, 25.151], [3.807, 6.129, 17.812], [10.354, 1.013, 18.001], [4.19, 9.463, 23.764], [9.507, 5.544, 21.921], [0.609, 1.157, 21.284], [2.415, 4.29, 20.26], [9.441, 0.078, 24.051], [0.694, 9.464, 23.764], [2.44, 5.328, 24.05], [7.689, 4.214, 23.762], [4.691, 8.527, 20.56], [2.414, 5.464, 21.941], [7.27, 0.128, 19.395], [3.333, 6.548, 15.869], [2.329, 7.94, 21.324], [9.44, 1.446, 25.523], [0.689, 6.739, 23.566], [6.161, 5.84, 14.97], [3.658, 6.767, 12.103], [8.111, 4.482, 13.76], [8.656, 9.011, 15.524], [9.045, 5.937, 11.681], [3.821, 9.472, 15.16], [4.105, 0.165, 19.046], [2.339, 4.398, 18.137], [5.725, 8.891, 18.335], [9.409, 9.843, 13.29], [8.321, 0.726, 11.619], [0.607, 5.483, 19.861], [0.844, 2.289, 16.865], [1.986, 8.708, 16.258], [5.924, 0.593, 17.141], [0.229, 6.531, 17.213], [1.085, 9.129, 12.028], [4.739, 4.332, 17.148], [6.503, 9.108, 15.081], [0.87, 3.151, 21.017], [8.466, 1.169, 17.29], [3.619, 2.218, 15.485], [5.346, 0.657, 14.769], [4.034, 4.377, 14.854], [5.816, 2.58, 21.302], [4.84, 7.813, 13.968], [0.138, 6.0, 13.199], [3.914, 2.141, 17.836], [6.957, 4.71, 17.304], [9.658, 1.87, 19.784], [0.736, 2.316, 14.245]]}, "structure_after_r2SCAN": {"cell_angstrom": [10.5, 10.5, 31.0], "elements": "O O O O Si O O Si O O O Si O O Si O O Si O O O O O O O O O O Si O Si O Si O O Si O Si O O O O Si O Si O O Si O O Si Si Si O O Si O O O O O Si Si O Si Si O Si Si Si O O O O O O O O O O Hf Hf Hf Hf Hf O Hf O O Hf Hf O O O O O O O O Hf O O O Hf Hf O Hf O O Hf Hf O Hf O O Hf O O O O O O Hf O O Hf Hf Hf O O Hf Hf Hf O Hf O O O O O O O O O O O Pr O O O O Pr O Pr O O Pr O O O O O O O O Pr Pr Pr Pr Pr Pr Pr O Pr", "tags": "010000101011000010001100101101100111011101101010101010001111111000110110212121212221211122121222221122121221111222212111122112112111222211111221111111111111111111111111111111", "positions_angstrom": [[1.927, 1.31, 7.814], [0.828, 0.402, 14.025], [3.949, 4.829, 6.042], [0.362, 1.265, 5.693], [1.901, 1.433, 6.181], [4.692, 8.739, 5.558], [8.045, 7.202, 14.328], [2.369, 4.428, 6.172], [4.163, 4.12, 12.244], [0.579, 6.617, 7.616], [9.953, 8.216, 10.082], [6.901, 6.279, 13.692], [9.398, 4.539, 7.393], [5.057, 4.369, 8.243], [8.849, 8.543, 6.238], [2.846, 0.21, 5.666], [2.059, 7.944, 10.068], [0.757, 1.27, 8.93], [10.086, 7.746, 5.517], [2.122, 8.178, 6.037], [-0.144, 8.529, 14.262], [9.203, 2.904, 11.194], [7.41, 8.107, 5.605], [7.438, 3.297, 8.619], [5.624, 2.776, 10.289], [5.612, 6.641, 6.852], [4.634, 7.958, 9.773], [4.95, 7.167, 17.31], [5.364, 5.053, 6.812], [6.052, 3.343, 15.152], [4.937, 2.872, 11.755], [6.166, 9.104, 7.676], [8.04, 3.655, 7.142], [6.262, 2.562, 12.741], [0.057, 4.908, 9.711], [8.563, 8.62, 9.329], [9.86, 1.13, 8.125], [0.834, 8.937, 10.405], [4.048, 1.478, 11.816], [0.918, 2.492, 9.962], [2.357, 2.89, 5.619], [8.171, 10.117, 9.637], [7.311, 6.452, 10.944], [6.804, 4.389, 6.331], [7.16, 3.263, 13.989], [1.598, 4.3, 7.628], [3.615, 9.372, 11.694], [5.981, 8.136, 6.369], [5.907, 10.349, 12.392], [1.528, 5.65, 5.418], [4.707, 10.527, 11.362], [9.491, 1.085, 6.538], [6.169, 3.971, 9.347], [8.904, 10.156, 6.086], [3.611, 9.394, 7.864], [0.962, 7.053, 6.099], [8.446, 2.335, 14.136], [0.739, 4.198, 12.182], [7.392, 7.64, 9.872], [0.964, 10.406, 9.788], [6.548, 5.213, 10.252], [0.026, 9.774, 13.214], [3.445, 7.878, 10.912], [8.875, 8.168, 7.812], [4.966, 9.235, 8.755], [0.256, 5.11, 8.131], [6.387, 6.874, 12.255], [10.564, 3.653, 10.787], [3.306, 9.262, 6.265], [6.262, 1.82, 17.727], [5.134, 10.496, 9.788], [8.444, 2.309, 6.318], [1.562, 7.439, 25.021], [7.578, 6.491, 18.91], [1.558, 2.19, 25.024], [2.954, 3.452, 19.695], [5.06, 9.879, 25.08], [1.509, 0.964, 21.382], [3.307, 2.23, 23.07], [3.105, 6.292, 19.376], [8.56, 6.068, 23.55], [3.31, 3.483, 24.654], [-0.189, 8.732, 24.651], [8.71, 4.581, 19.569], [6.809, 8.732, 24.651], [2.446, 8.413, 17.803], [-0.171, 7.43, 20.932], [-0.82, 10.085, 16.955], [6.809, 2.232, 23.069], [-0.19, 3.482, 24.652], [8.74, 8.035, 18.14], [1.561, 9.88, 25.083], [8.658, 4.551, 17.502], [-0.188, 4.953, 23.263], [-0.194, 2.231, 23.068], [1.56, 4.631, 25.081], [8.559, 7.436, 25.022], [6.807, 7.482, 23.067], [5.884, 3.252, 18.381], [3.275, 7.556, 20.907], [5.058, 7.439, 25.022], [8.56, 4.628, 25.075], [0.256, 4.984, 14.836], [1.562, 0.818, 23.555], [-0.164, 5.24, 16.72], [5.06, 2.19, 25.024], [5.06, 6.068, 23.551], [8.533, 0.774, 21.414], [6.461, 8.62, 20.484], [6.799, 6.712, 20.826], [2.09, 10.334, 19.804], [6.81, 10.205, 23.264], [5.06, 0.819, 23.554], [8.561, 9.876, 25.075], [5.061, 4.63, 25.078], [6.764, 10.506, 20.734], [3.308, 7.48, 23.065], [5.227, 1.001, 21.415], [4.923, 6.225, 21.395], [0.268, 0.809, 19.181], [6.941, 4.565, 20.475], [3.31, 4.953, 23.264], [3.31, 8.73, 24.652], [7.254, 8.809, 17.27], [9.252, 8.725, 19.929], [6.81, 3.483, 24.652], [3.108, 6.579, 17.276], [9.524, 1.482, 17.645], [3.31, 10.203, 23.265], [8.67, 6.222, 21.443], [-0.306, 1.83, 20.842], [1.625, 4.897, 19.801], [8.562, 0.818, 23.552], [-0.186, 10.204, 23.265], [1.56, 6.068, 23.551], [6.81, 4.955, 23.263], [3.829, 9.251, 20.084], [1.586, 6.156, 21.439], [6.299, 0.659, 18.917], [2.641, 7.06, 15.301], [1.454, 8.594, 20.696], [8.56, 2.186, 25.024], [-0.191, 7.479, 23.067], [5.549, 6.223, 14.6], [3.392, 6.913, 12.183], [7.584, 4.792, 13.62], [8.059, 9.498, 15.141], [8.735, 6.083, 11.527], [3.34, 9.955, 15.328], [2.839, 0.6, 18.165], [1.536, 4.954, 17.714], [4.731, 9.55, 17.511], [9.046, 10.242, 12.801], [7.885, 1.054, 11.305], [-0.208, 6.11, 19.354], [0.267, 2.63, 16.62], [1.282, 9.236, 16.03], [4.973, 1.414, 16.821], [-0.529, 7.176, 16.778], [0.868, 9.032, 12.034], [3.929, 4.769, 16.558], [5.864, 9.737, 15.08], [0.032, 3.804, 20.523], [7.643, 1.617, 16.915], [2.74, 2.775, 14.829], [4.675, 1.251, 14.516], [3.359, 4.957, 14.179], [5.031, 3.261, 20.745], [4.351, 8.314, 13.998], [-0.275, 6.442, 13.066], [2.774, 2.744, 17.23], [6.186, 5.196, 16.865], [8.81, 2.506, 19.322], [0.306, 2.678, 14.05]]}, "notes_on_the_results": {"known_limit": "Where our DFT code holds a lanthanide's 4f shell in the core, it uses pslibrary's PAW files with an added f projector. That projector was set by agreement with VASP, so a repeat in VASP isn't wholly independent. "}, "run_times": ["melt and quench of 2 cells with the learned potential PET-MAD, 64 runs (174 atoms): 2,315 to 6,805 s each on 4 vCPUs (AMD EPYC, Intel Xeon).", "r²SCAN relaxation in our DFT code, 128 runs (174 atoms): 188 to 1,014 s each on 16 vCPUs (AMD EPYC, Intel Xeon).", "HSE06 single point in our DFT code, 4 runs (174 atoms): 614 to 946 s each on 16 vCPUs (AMD EPYC, Intel Xeon)."]}